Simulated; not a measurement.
{"formula": "Ti4Mn3Co", "space_group": "Pmmm", "property": "electric field gradients and quadrupole couplings", "method": {"name": "r²SCAN", "program": "dft", "known_error": "In our tests on 74 crystals, none a known magnet or with a U, 83 quadrupole couplings lay typically 10% from the measured ones, but small ones can be far off, and in four salts with nearly degenerate d orbitals Fe's Mössbauer splittings were mostly 1.6 to 3 times too large."}, "notes": ["The gradients are for atoms at rest. Vzz is the tensor's principal value of largest size. A coupling is the size of eQVzz/h, for the isotope's tabulated quadrupole moment Q (Stone, IAEA, INDC(NDS)-0833, 2021). A site's number counts its element's sites in the structure's order.", "The gradients are those of the magnetic state, whose order, uneven filling of the orbitals or slight distortion can give a site a gradient or an asymmetry that the structure's symmetry forbids. Where it makes a site's atoms differ, the largest is given. An NQR line leaves out the hyperfine field of that order, which would split it.", "The remaining notes are on the crystal's structure and ground state.", "r²SCAN puts the magnetic metals Cr, Fe and Co too low in energy beside many of their compounds, so one that has been made can seem unstable, most of all where that element is among its competing phases.", "r²SCAN can give a metal moments that are too large, or that the real one lacks, and can choose the wrong order."], "structure": {"cell": {"a": 3.005, "b": 4.265, "c": 8.561}, "sites": [["Ti", "1a", 0, 0, 0], ["Ti", "1c", 0, 0, 0.5], ["Ti", "2r", 0, 0.5, 0.255], ["Mn", "1f", 0.5, 0.5, 0], ["Mn", "2s", 0.5, 0, 0.247], ["Co", "1h", 0.5, 0.5, 0.5]], "relaxed_in": "r²SCAN", "starting_structure": "a calculated one from the Alexandria database"}, "values": {"sites": {"Ti1": {"Vzz_1e21_V_per_m2": 0.73, "asymmetry": 0.34, "isotope": "49Ti", "quadrupole_coupling_size_MHz": 4.33, "highest_NQR_line_MHz": 0.917}, "Ti2": {"Vzz_1e21_V_per_m2": -0.64, "asymmetry": 0.58, "isotope": "49Ti", "quadrupole_coupling_size_MHz": 3.8, "highest_NQR_line_MHz": 0.786}, "Ti3": {"Vzz_1e21_V_per_m2": 0.45, "asymmetry": 0.31, "isotope": "49Ti", "quadrupole_coupling_size_MHz": 2.66, "highest_NQR_line_MHz": 0.564}, "Mn1": {"Vzz_1e21_V_per_m2": -0.28, "asymmetry": 0.04, "isotope": "55Mn", "quadrupole_coupling_size_MHz": 2.23, "highest_NQR_line_MHz": 0.67}, "Mn2": {"Vzz_1e21_V_per_m2": -0.84, "asymmetry": 0.13, "isotope": "55Mn", "quadrupole_coupling_size_MHz": 6.73, "highest_NQR_line_MHz": 2.01}, "Co": {"Vzz_1e21_V_per_m2": 2.06, "asymmetry": 0.1, "Vzz_axis": "along a", "isotope": "59Co", "quadrupole_coupling_size_MHz": 20.9, "highest_NQR_line_MHz": 4.47}}}, "ground_state": {"method": "r²SCAN", "program": "dft", "energy_above_hull_meV_per_atom": 16, "magnetic_order": "ferrimagnetic"}, "notes_on_the_results": {"notes": ["By Löwdin's projections, Co's d orbitals hold 7.83 electrons, and dxy + dx²−y² − (dxz + dyz)/2 − dz² is +0.03, with z along the axis of Vzz. These counts move charge from anions to cations, so they compare only between sites with like neighbours, and to about 0.03 electron. A positive imbalance makes Vzz more positive, but uneven p orbitals, which aren't counted, often outweigh it.", "At Ti1, Ti2, Ti3, Mn1 and Mn2, a coarser mesh of k-points may change the gradient by up to a quarter, or by 0.04 × 10²¹ V/m² where it is small."]}, "run_times": {"this_property": ["r²SCAN single point with electric field gradients, 2 runs (8 atoms, spin-polarised): 70 s (1,650 k-points) and 94 s (3,528 k-points) on 16 vCPUs (AMD EPYC).", "r²SCAN single point (8 atoms, 800 k-points, spin-polarised): 48 s on 16 vCPUs (AMD EPYC).", "Together these used 57 vCPU-minutes."]}}